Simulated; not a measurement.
{"formula": "TlIr(PO4)2", "space_group": "C2/m", "property": "band gap", "method": {"name": "HSE06, without phonons or spin–orbit coupling", "program": "The DFT code (and the DFT code for the ground state's spin–orbit coupling)", "known_error": "In our one test on a magnet of a 4d or 5d metal HSE06's gap was about 2 eV wider than the measured one, and in 44 magnetic insulators of 3d metals it missed by 0.7 eV on average."}, "notes": ["Whether the gap is direct is judged in the zone of the magnetic cell, which is twice as large as the crystal's primitive cell and folds its bands.", "Spin–orbit coupling, which is left out, may narrow this gap.", "In our tests on 202 insulators with thallium, it took 0.15 eV off the gap in the median, and up to 1.0.", "HSE06 with spin–orbit coupling isn't set up here for magnets.", "An atomic sphere holds only a third to three quarters of a 4d or 5d ion's spin.", "The remaining notes are on the crystal's structure and ground state.", "The ground state's two gaps alone don't show whether spin–orbit coupling has inverted the bands.", "The magnetic orders were compared without spin–orbit coupling, which is strong on Ir, and can change which is lowest.", "r²SCAN can choose the wrong magnetic order, or give one to a crystal that really has none."], "caution": "Some of these results are doubtful; see the notes after them.", "structure": {"cell": {"a": 8.064, "b": 5.2, "c": 8.226, "beta": 95.46}, "sites": [["Tl", "2a", 0, 0, 0], ["Ir", "2c", 0, 0, 0.5], ["P", "4i", 0.3717, 0, 0.6889], ["O", "4i", 0.2417, 0, 0.5363], ["O", "4i", 0.3116, 0, 0.8533], ["O", "8j", 0.0128, 0.2609, 0.3315]], "relaxed_in": "r²SCAN", "starting_structure": "a calculated one, made by putting other elements into a structure from the Materials Project or the Crystallography Open Database and relaxing it with the learned potential PET-OMat"}, "values": {"band_gap_eV": 1.23, "gap_type": "indirect", "least_direct_gap_eV": 1.27, "band_gap_with_spin_orbit_eV": null, "sizes_of_the_largest_moments_within_atomic_spheres_μB": {"Ir": 0.83}}, "ground_state": {"method": "r²SCAN", "program": "The DFT code, and the DFT code for spin–orbit coupling, in r²SCAN's locally collinear form", "energy_above_hull_meV_per_atom": 53, "band_gap_eV": 0.3, "band_gap_with_spin_orbit_eV": 0.22, "magnetic_order": "antiferromagnetic"}, "notes_on_the_results": {"notes": ["HSE06 can hold up moments and open a false gap in a compound of a 4d or 5d metal that is really a metal, as many ruthenates and molybdates are.", "The remaining notes are on the crystal's structure and ground state.", "In its magnetic order, a distortion strains the crystal by up to 0.2% and shifts atoms by up to 0.01 Å, which is averaged out in the structure that is given.", "The two runs' gaps are 0.22 eV with the coupling and 0.31 eV without it. The gap with the coupling is given as it stands, so its difference from the ground state's own gap includes the change of PAW data. The spins' common axis was held where it started, and another may be lower in energy.", "With spin–orbit coupling, Ir's spin density can point many ways within each atom, and r²SCAN has no unique form for that. The run with it takes the locally collinear form, which follows the spin's direction at each point. The gap and Ir's spin can depend strongly on that choice, and on the code. The projected form, which is the DFT code's default and takes only the spin along one axis, tends to give narrower gaps, and the multicollinear form wider ones. None is known to be the most accurate."]}, "run_times": {"this_property": ["HSE06 single point with band energies, 2 runs (24 atoms, 32 k-points, spin-polarised): 89 s (bands at 3 k-points) and 90 s (bands at 8 k-points) on 16 vCPUs."]}}